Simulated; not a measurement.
{"formula": "ZnSbN", "space_group": "Cm", "property": "phonon spectrum", "method": {"name": "harmonic phonons by finite displacements in r²SCAN+rVV10", "program": "Our DFT code for the forces and phonopy 4.13 for the interpolation, with our own scripts for the force constants and sums", "known_error": "In our tests of r²SCAN, 11 of 136 crystals with a measured structure had an imaginary mode, and in 7 crystals whose lowest mode was at 20i to 73i cm⁻¹, VASP's lay within 9 cm⁻¹ of it."}, "notes": ["The force constants are from frozen waves at 14 distinct wavevectors, on a superlattice that is at least 13 Å across. The softest waves were calculated again with more k-points.", "The electrons are smeared by 0.15 eV, which weakens any anomaly that comes from the Fermi surface.", "The zone's boundary is listed only where a wave doubles the cell.", "In a metal an imaginary mode can depend on the functional: in our test on a compound without moments, one of about 70i cm⁻¹ in r²SCAN was a real 75 in PBEsol.", "The k-points can move a metal's low modes far: in our tests a denser mesh raised one by half in one metal, and made a large imaginary one real in another.", "The dispersion's lines are in the reciprocal axes of the conventional cell, and run from Γ up to the wave that doubles the primitive cell. A point with * is interpolated, which is least sure for the lowest branches, and can make a real mode imaginary.", "A negative frequency is an imaginary one.", "Wavevectors q are in the reciprocal axes of the conventional cell.", "The values leave out spin–orbit coupling."], "caution": "Some of these results are doubtful; see the notes after them.", "structure": {"cell": {"a": 7.867, "b": 3.276, "c": 11.112, "beta": 102.21}, "sites": [["Zn", "2a", 0, 0, 0], ["Zn", "2a", 0.3201, 0, 0.1228], ["Sb", "2a", 0.0753, 0, 0.2567], ["Sb", "2a", 0.2448, 0, 0.866], ["N", "2a", 0.3814, 0, 0.5637], ["N", "2a", 0.5163, 0, 0.5523]], "relaxed_in": "r²SCAN+rVV10", "starting_structure": "a calculated one from the Alexandria database"}, "values": {"has_imaginary_modes": true, "most_imaginary_frequency_cm-1": -50, "most_imaginary_at": "q = (1, 0, 0)", "highest_frequency_cm-1": 2391, "optical_frequencies_at_gamma_cm-1": [23, 40, 50, 54, 66, 79, 88, 90, 98, 132, 158, 158, 182, 206, 2391], "frequencies_at_zone_boundary_cm-1": {"q = (1, 0, 0)": [-50, 43, 54, 61, 68, 69, 73, 82, 82, 96, 100, 101, 104, 146, 158, 209, 212, 2391], "q = (1, 0, 1/2)": [-50, 43, 58, 59, 67, 70, 71, 82, 84, 96, 100, 102, 104, 146, 158, 209, 213, 2391], "q = (0, 0, 1/2)": [5, 7, 17, 22, 39, 51, 54, 66, 77, 88, 90, 98, 135, 157, 159, 183, 207, 2391], "q = (1/2, 1/2, 1/2)": [18, 38, 44, 48, 66, 69, 73, 74, 86, 94, 129, 132, 136, 140, 167, 193, 196, 2389], "q = (1/2, 1/2, 0)": [19, 38, 44, 48, 65, 67, 72, 78, 86, 94, 129, 132, 136, 140, 167, 193, 196, 2389]}, "dispersion_cm-1": {"(ζ, 0, 0)": {"ζ = 0": [0, 0, 0, 23, 40, 50, 54, 65, 79, 88, 90, 98, 132, 158, 158, 182, 206, 2391], "ζ = 1/4*": [11, 12, 21, 39, 45, 57, 60, 71, 82, 86, 87, 98, 126, 146, 172, 180, 208, 2391], "ζ = 1/2": [-25, 28, 34, 51, 63, 69, 74, 79, 81, 84, 93, 99, 111, 140, 168, 191, 211, 2391], "ζ = 3/4*": [-43, 41, 46, 58, 68, 73, 73, 81, 82, 93, 100, 102, 103, 143, 161, 203, 213, 2391], "ζ = 1": [-50, 43, 54, 61, 68, 69, 73, 82, 82, 96, 100, 101, 104, 146, 158, 209, 212, 2391]}, "(0, ζ, 0)": {"ζ = 0": [0, 0, 0, 23, 40, 50, 54, 65, 79, 88, 90, 98, 132, 158, 158, 182, 206, 2391], "ζ = 1/4*": [25, 33, 45, 47, 60, 71, 82, 83, 92, 93, 102, 110, 137, 157, 157, 186, 202, 2390], "ζ = 1/2": [7, 36, 49, 51, 59, 64, 73, 78, 90, 106, 127, 129, 134, 143, 169, 190, 196, 2389], "ζ = 3/4*": [-9, 52, 55, 63, 67, 79, 86, 87, 92, 99, 109, 118, 122, 146, 161, 203, 206, 2390], "ζ = 1": [-50, 43, 54, 61, 68, 69, 73, 82, 82, 96, 100, 101, 104, 146, 158, 209, 212, 2391]}, "(0, 0, ζ)": {"ζ = 0": [0, 0, 0, 23, 40, 50, 54, 65, 79, 88, 90, 98, 132, 158, 158, 182, 206, 2391], "ζ = 1/8*": [2, 3, 6, 22, 40, 50, 54, 66, 79, 88, 90, 98, 133, 158, 158, 182, 206, 2391], "ζ = 1/4*": [4, 5, 12, 22, 39, 51, 54, 66, 78, 88, 90, 98, 134, 157, 159, 182, 206, 2391], "ζ = 3/8*": [5, 6, 16, 22, 39, 51, 54, 66, 77, 88, 90, 98, 134, 157, 159, 183, 207, 2391], "ζ = 1/2": [5, 7, 17, 22, 39, 51, 54, 66, 77, 88, 90, 98, 135, 157, 159, 183, 207, 2391]}}, "density_of_states": {"bin_width_cm-1": 200, "percent_of_modes": [88, 5, 0, 0, 0, 0, 0, 0, 0, 0, 0, 6], "percent_imaginary": 1.2}, "mean_frequency_cm-1": null, "zero_point_energy_meV_per_atom": null, "vibrational_entropy_J_per_K_mol_atoms": null, "isochoric_heat_capacity_J_per_K_mol_atoms": null}, "ground_state": {"method": "r²SCAN+rVV10", "program": "our DFT code", "energy_above_hull_meV_per_atom": 110, "magnetic_order": "none"}, "notes_on_the_results": {"notes": ["There are imaginary modes at 4 of the 14 wavevectors that were calculated. The lowest calculated mode is 50i cm⁻¹ at the zone-boundary point q = (1, 0, 0). It has 100% of its kinetic energy on N, and moves the atoms mostly along b. N moves furthest. So the crystal, as calculated, would distort at 0 K, unless zero-point motion prevents it. Heat can make such a structure stable, which harmonic phonons can't show.", "The sums over the modes don't count as values, since they need every mode to be real. With every imaginary mode, which is 1.2% of all, taken as a real one of the same size, the sums over the zone give a mean frequency of 227 cm⁻¹, a zero-point energy of 42.1 meV per atom, and at 298 K an entropy of 44.9 and a heat capacity of 23.0 J/(K·mol of atoms). The lowest gap in the spectrum runs from 174 to 180 cm⁻¹.", "The remaining notes are on the crystal's structure and ground state.", "The crystal's relaxation moved far from the starting structure."]}, "run_times": {"this_property": ["Our DFT code, r²SCAN+rVV10 single point, 326 runs: from 10 s (6 atoms, 768 k-points) to 8.8 min (24 atoms, 400 k-points) on 16 vCPUs, summing to 9.3 h.", "phonopy, phonon spectrum and thermal properties from given force constants (6 atoms): 2 s on 4 vCPUs (AMD EPYC).", "phonopy, phonon density of states from given force constants (6 atoms): 1 s on 4 vCPUs (AMD EPYC).", "phonopy, phonon dispersion from given force constants (6 atoms): 2 s on 4 vCPUs (AMD EPYC).", "Together these used 150 vCPU-hours."]}}